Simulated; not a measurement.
{"formula": "VCoIrZn", "space_group": "F-43m", "property": "magnetic ground state among collinear orders", "method": {"name": "r²SCAN", "program": "dft", "known_error": "On metals of V to Ni other than oxides and halides in our tests, it told rightly whether a magnet has a net moment or is an antiferromagnet in 82 of 96, made strong magnets' net moments 14% too large on average, and gave moments to 13 of 22 that have no magnetic order. Its competing phases and elements may have used any of our builds. Put on one zero, their energies agreed within 0.13 meV per atom in nine of ten, but about one magnetic run in fifty ended in another state."}, "notes": ["The moments are spins alone, and a site's is that within a sphere whose radius is about 0.4 of its atom's shortest bond.", "The values with spin–orbit coupling rest on a further run, with no atom moved and the spins started along c. All the others leave it out.", "Plain r²SCAN's moments in the antiferromagnetic metals that we tested were about right where the measured ones are large, but 1 to 2 μB too high where those are about 2 μB or less. Plain r²SCAN also gives moments, small or large, to many metals that have no magnetic order."], "caution": "Some of these results are doubtful; see the notes after them.", "values": {"magnetic_order": "antiferromagnetic", "kind_of_order_is_decided_in_this_method": true, "net_moment_μB_per_formula_unit": 0.0, "site_moments_μB": {"Co": [1.6, -1.6], "Ir": [0.09, -0.09]}, "with_spin_orbit": {"sizes_of_spin_moments_μB": {"Co": 1.6}}, "without_it_on_the_same_k_points": {"sizes_of_spin_moments_μB": {"Co": 1.6}}, "list_of_orders": [{"order": "the ground state's order (spins opposed in 2/3 of the Co–Co pairs at 4.17 Å and none at 5.90 Å)", "energy_meV_per_magnetic_atom": -59}, {"order": "spins opposed in 2/3 of the Co–Co pairs at 4.17 Å and 1/3 at 5.90 Å", "energy_meV_per_magnetic_atom": -13.0}, {"order": "parallel spins", "energy_meV_per_magnetic_atom": 0}, {"order": "spins opposed in half of the Co–Co pairs at 4.17 Å and all at 5.90 Å", "energy_meV_per_magnetic_atom": 118}]}, "structure": {"cell": {"a": 5.898}, "sites": [["V", "4a", 0, 0, 0], ["Co", "4c", 0.25, 0.25, 0.25], ["Ir", "4d", 0.75, 0.75, 0.75], ["Zn", "4b", 0.5, 0.5, 0.5]], "relaxed_in": "r²SCAN", "starting_structure": "a calculated one from the Alexandria database"}, "ground_state": {"method": "r²SCAN", "program": "dft", "energy_above_hull_meV_per_atom": 0}, "notes_on_the_results": {"notes": ["By their coarse meshes of k-points, the list's energies can be several meV off.", "Spins are opposed in 2/3 of the Co–Co pairs at 4.17 Å and in none at 5.90 Å. The spins form alternating (100) layers, 2.9 Å apart.", "This is the lowest state found from five collinear starts. The list's distances and energies, per Co, are from rougher runs with fewer k-points, on the structure relaxed from parallel spins. With the two compared states relaxed and with the full k-points, this state lies 59 meV per Co below parallel spins. The list leaves out the state without moments, which lies at +394.", "In its magnetic order, a distortion strains the crystal by up to 0.4%, which is averaged out in the structure that is given."]}}